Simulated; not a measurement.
{"formula": "ZrS2", "space_group": "P-3m1", "property": "the optical frequencies, with the atoms that move in each", "method": {"name": "lattice dynamics at Γ, starting from the crystal as relaxed in revTPSS", "program": "VASP 6.6.1", "run_in": "revTPSS", "as_run": ["VASP calculated the vibrations at Γ from displacements in revTPSS, for the relaxed crystal."], "in_general": "The harmonic frequencies at the zone centre of the primitive cell are calculated in the ground state's own method and magnetic order, for a metal or an insulator. They leave out the longitudinal shift, anharmonicity and the rest of the zone, so they can't show that a crystal is stable. Against 15 or more crystals' measurements, r²SCAN's and HSE06's highest frequency was typically 2 or 3% off, more if soft. Our DFT code gives the force constants, or VASP the forces on displaced atoms, from which our own scripts take them. The scripts impose the crystal's symmetry and the acoustic sum rule, and find the modes."}, "notes": ["VASP calculated the vibrations at Γ from displacements in revTPSS, for the relaxed crystal."], "caution": "Some of these results are doubtful; see the notes after them.", "structure": {"cell": {"a": 3.662, "c": 7.569}, "sites": [["Zr", "1a", 0, 0, 0], ["S", "2d", "1/3", "2/3", 0.1927]], "relaxed_in": "revTPSS", "starting_structure": "a calculated one from the Materials Project"}, "values": {"lowest_optical_vibration_at_Γ_in_cm⁻¹": 156, "highest_vibration_at_Γ_without_the_longitudinal_shift_in_cm⁻¹": 335}, "notes_on_the_results": {"notes": ["Optical vibrations at Γ in cm⁻¹, each with the element that has the largest share of its kinetic energy: 156 (×2, 59% S), 247 (×2, 100% S), 311 (100% S), 335 (59% S). In a polar crystal these are the transverse frequencies.", "Each element's frequency in cm⁻¹, if one of its atoms moved in every primitive cell, all in step, with the other atoms held, as a root mean square over sites and directions: Zr 149 and S 228. That leaves out the forces between an atom and its own copies, the nearest 3.7 Å away, so an atom that moved alone could be far faster. The root mean square of all the frequencies at Γ, with the three acoustic ones as zero, is 205 cm⁻¹."], "on_the_method": {"caveats": ["Its layers, chains or molecules are all but unbound in this functional, so its volume probably depends on where the relaxation stopped."]}}, "run_times": {"this_calculation": ["VASP, revTPSS forces in one displaced cell for Γ phonons, 4 runs (3 atoms, 243 k-points): 47 to 90 s each on 16 vCPUs, summing to 4.8 min."]}}